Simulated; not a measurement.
{"formula": "NaCdIn2(PO4)3", "space_group": "C2/c", "property": "band gap under pressure", "method": {"name": "r²SCAN, from cells of slightly less and more volume with the shape and atoms relaxed, at 0 K", "program": "dft", "known_error": "In our tests of r²SCAN on nine mostly stiff crystals without moments, the gap's dE/d ln V was on average 1.0 eV from the measured one and its dE/dP 7 meV per GPa, though a soft crystal's error per GPa can be many times that."}, "notes": ["The remaining notes are on the crystal's structure and ground state.", "The gap in r²SCAN is typically 20 to 30% too narrow, by our tests."], "caution": "Some of these results are doubtful; see the notes after them.", "values": {"gap_slope_with_pressure_meV_per_GPa": 56.8, "gap_slope_with_log_volume_eV": -5.04, "least_direct_gap_slope_with_log_volume_eV": null, "hydrostatic_bulk_modulus_GPa": 88.7}, "structure": {"cell": {"a": 12.568, "b": 12.994, "c": 6.599, "beta": 115.32}, "sites": [["Na", "4a", 0, 0, 0], ["Cd", "4e", 0, 0.2378, 0.25], ["In", "8f", 0.2199, 0.3499, 0.131], ["P", "4e", 0, 0.7873, 0.25], ["P", "8f", 0.2443, 0.3901, 0.6364], ["O", "8f", 0.0471, 0.282, 0.9606], ["O", "8f", 0.0932, 0.1401, 0.7351], ["O", "8f", 0.1257, 0.1009, 0.3151], ["O", "8f", 0.1732, 0.3373, 0.4064], ["O", "8f", 0.1914, 0.4943, 0.6458], ["O", "8f", 0.2298, 0.3192, 0.8151]], "relaxed_in": "r²SCAN", "starting_structure": "a measured one from the Crystallography Open Database"}, "ground_state": {"method": "r²SCAN", "program": "dft", "energy_above_hull_meV_per_atom": 0, "band_gap_eV": 3.97, "magnetic_order": "none"}, "notes_on_the_results": {"notes": ["With 2% less and more volume (steps of 0.02 in ln V), and the shape and atoms relaxed, the pressure changes by +1.82 and −1.73 GPa, which is a bulk modulus of 88.7 GPa. Each 1% of volume changes a by 0.54%, b by 0.28% and c by 0.22%, and the angles too.", "The r²SCAN gap changes by +96 meV when squeezed and by −106 meV when stretched, so dE/d ln V is −5.04 eV and dE/dP is 56.8 meV per GPa.", "The least direct gap changes by +100 meV when squeezed and by −110 meV when stretched. Those make no single slope. The squeezed side alone gives a dE/d ln V of −4.98 eV and the stretched side −5.51, and neither counts as a result."]}, "run_times": {"this_property": ["r²SCAN relaxation in a fixed cell, 9 runs (38 atoms, 90 k-points): from 27 s (2 steps) to 66 s (6 steps) on 16 vCPUs (AMD EPYC), summing to 6.9 min.", "r²SCAN single point with band energies, 3 runs (38 atoms, 24 k-points, bands at 52 k-points): 20 to 26 s each on 16 vCPUs (AMD EPYC), summing to 68 s.", "Together these used 2.1 vCPU-hours."]}}